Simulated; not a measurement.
{"formula": "C6H10NO5P", "space_group": "P-1", "property": "Bader charges", "method": {"name": "r²SCAN+rVV10, with Bader's analysis of the density", "program": "our DFT code", "known_error": "In our tests on over 100 crystals, our DFT code's and VASP's mean charges of an element differed by 0.01 e in the median, and by about 0.3 e at most, in perchlorates, where our DFT code's match a calculation with all the electrons."}, "notes": ["Sites are numbered by element in the order of the structure's list, and are given only where an element's atoms differ by 0.05 e or more.", "A Bader charge is not an oxidation state: in a salt it's usually smaller, and in an alloy it also counts how the atoms share the space.", "Our own script averages the atoms' charges, and gives any maximum of the density on a bond between two like atoms of a non-metal or metalloid to those atoms.", "The remaining notes are on the crystal's structure and ground state.", "In a crystal of molecules, the gap in r²SCAN+rVV10 was typically 35 to 45% narrower than by G₀W₀ in our tests."], "structure": {"cell": {"a": 7.686, "b": 7.723, "c": 8.227, "alpha": 63.67, "beta": 68.36, "gamma": 69.42}, "sites": [["C", "2i", 0.0161, 0.3288, 0.2779], ["C", "2i", 0.13, 0.0921, 0.7411], ["C", "2i", 0.1471, 0.1319, 0.54], ["C", "2i", 0.157, 0.2271, 0.1703], ["C", "2i", 0.29, 0.0226, 0.4372], ["C", "2i", 0.2965, 0.0723, 0.2514], ["H", "2i", 0.0995, 0.5507, 0.7704], ["H", "2i", 0.081, 0.9537, 0.8297], ["H", "2i", 0.0947, 0.636, 0.4709], ["H", "2i", 0.1242, 0.7532, 0.1566], ["H", "2i", 0.1581, 0.2657, 0.0265], ["H", "2i", 0.2741, 0.0647, 0.7558], ["H", "2i", 0.3938, 0.9, 0.5051], ["H", "2i", 0.378, 0.3928, 0.6128], ["H", "2i", 0.4092, 0.9891, 0.1703], ["H", "2i", 0.3905, 0.6499, 0.9179], ["P", "2i", 0.4647, 0.556, 0.242], ["O", "2i", 0.0128, 0.2509, 0.7986], ["O", "2i", 0.3223, 0.4831, 0.4291], ["O", "2i", 0.3712, 0.6989, 0.0835], ["O", "2i", 0.4086, 0.3342, 0.74], ["O", "2i", 0.3886, 0.6272, 0.8057], ["N", "2i", 0.0163, 0.28, 0.4563]], "relaxed_in": "r²SCAN+rVV10", "starting_structure": "a measured one from the Crystallography Open Database"}, "values": {"mean_charges_e": {"C": 0.26, "H": 0.32, "P": 3.87, "O": -1.45, "N": -1.37}, "charges_of_unlike_sites_e": {"C1": 0.48, "C2": 0.58, "C3": 0.51, "C4": 0.01, "C5": 0.0, "C6": -0.02, "H1": 0.16, "H2": 0.07, "H3": 0.54, "H4": 0.63, "H5": 0.13, "H6": 0.07, "H7": 0.12, "H8": 0.66, "H9": 0.13, "H10": 0.67, "O1": -1.19, "O2": -1.54, "O3": -1.54, "O4": -1.49, "O5": -1.5}, "mean_basin_volumes_Å3": {"C": 9.9, "H": 3.9, "P": 2.9, "O": 16.7, "N": 12.7}}, "ground_state": {"method": "r²SCAN+rVV10", "program": "our DFT code", "energy_above_hull_meV_per_atom": 145, "magnetic_order": "none"}, "notes_on_the_results": {"notes": ["The remaining notes are on the crystal's structure and ground state.", "Its volume ends 7% smaller than in the measured structure from which it began. The calculation leaves out thermal and zero-point expansion."]}, "run_times": {"this_property": ["Our DFT code, r²SCAN+rVV10 single point with Bader charges (46 atoms, 120 k-points): 23 s on 16 vCPUs (AMD EPYC)."]}}